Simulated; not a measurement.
{"formula": "SrPd5", "space_group": "P6/mmm", "property": "relaxed structure and formation energy", "method": {"name": "r²SCAN", "program": "dft", "known_error": "On alloys and other crystals with few anions or none in our tests, it missed measured formation enthalpies by 0.05 eV per atom and volumes by 1.5% on average."}, "notes": ["A learned potential took the relaxation's first steps, and DFT finished it. No distortion of lower symmetry was looked for, except any that an order of spins or orbitals brings, so the crystal may be unstable against one.", "The hull is built from a list of measured and predicted phases of these elements, in the same method. Most of those were relaxed by a learned potential and then loosely by DFT, which in a few left the potential's cell as it was.", "In our tests the cohesive energies of 22 transition metals missed by 0.4 eV per atom on average, and a compound carries its elements' errors in proportion.", "The states at the Fermi level are averaged over about 0.1 eV.", "A label such as Pd1 counts that element's sites, in the structure's order.", "Our list of phases has no other structure of this formula, so none was compared."], "values": {"formation_energy_eV_per_atom": -0.382, "energy_above_hull_meV_per_atom": 0, "cohesive_energy_eV_per_atom": 4.1, "band_gap_eV": 0.0, "states_at_fermi_level_per_eV_per_atom": 0.87, "unenhanced_sommerfeld_coefficient_mJ_per_K2_per_mol_of_atoms": 2.04, "density_g_per_cm3": 9.24, "volume_Å3_per_atom": 18.56, "magnetic_order": "none", "dimensions_of_bonding": 3, "is_polar": false, "nearest_neighbours_Å": {"Pd–Pd": 2.69, "Sr–Pd": 3.13}, "neighbours": {"Sr": "18 Pd (6 at 3.13 and 12 at 3.48 Å)", "Pd1": "9 Pd (6 at 2.69 and 3 at 3.13 Å) and 3 Sr at 3.13 Å", "Pd2": "8 Pd (4 at 2.69 and 4 at 2.71 Å) and 4 Sr at 3.48 Å [icosahedron]"}, "lowest_mixture_of_other_formulas": [{"formula": "Sr5Pd19", "space_group": "P6_3/mmc", "share_of_atoms": 0.8, "formation_energy_eV_per_atom": -0.462, "structure_is_from": "OQMD"}, {"formula": "Pd", "share_of_atoms": 0.2}], "energy_above_that_mixture_meV_per_atom": -12}, "measured": ["Measured at an unlisted temperature: a = 5.411 Å and c = 4.416 Å (Heumann and Kniepmeyer, Zeitschrift für anorganische und allgemeine Chemie 290, 191, 1957; COD 1523822). The relaxed volume is 0.6% smaller.", "Measured: density 9.266 g/cm³ (Cu5Ca type).", "Measured: volume 18.37 Å³/atom (diffraction).", "Measured: volume 18.66 Å³/atom (diffraction)."], "structure": {"cell": {"a": 5.413, "c": 4.388}, "sites": [["Sr", "1a", 0, 0, 0], ["Pd", "2c", "1/3", "2/3", 0], ["Pd", "3g", 0.5, 0, 0.5]], "relaxed_in": "r²SCAN", "before_relaxation": {"source": "a measured one from the Crystallography Open Database", "space_group": "P6/mmm", "cell": {"a": 5.411, "c": 4.416}, "sites": [["Sr", "1a", 0, 0, 0], ["Pd", "2c", "1/3", "2/3", 0], ["Pd", "3g", 0.5, 0, 0.5]]}}, "notes_on_the_results": {"notes": ["The formation energy is relative to fcc Sr (ferromagnetic in r²SCAN, unlike the real metal; the moments lower it by about 8 meV per atom) and fcc Pd (ferromagnetic in r²SCAN, unlike the real metal; the moments lower it by about 10 meV per atom).", "The relaxed crystal is itself among the listed phases, one from the Materials Project, and the Materials Project or the COD lists a sample in its space group.", "No lower state came from starting with parallel or opposed spins."]}, "run_times": {"relaxation_and_ground_state": ["r²SCAN single point, 11 runs: from 3 s (6 atoms, 392 k-points, light settings) to 2.0 min (6 atoms, 392 k-points, spin-polarised, light settings) on 4 vCPUs, summing to 7.2 min.", "r²SCAN relaxation (6 atoms, 441 k-points, 3 steps): 19 s on 4 vCPUs (Intel Xeon).", "r²SCAN single point with band energies (6 atoms, 576 k-points, bands at 166 k-points): 23 s on 4 vCPUs (Intel Xeon).", "Together these used 32 vCPU-minutes."]}}